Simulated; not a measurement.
{"formula": "TiCoGe", "space_group": "P-62m", "property": "magnetic ground state among collinear orders", "method": {"name": "r²SCAN", "program": "dft", "known_error": "On metals of V to Ni other than oxides and halides in our tests, it told rightly whether a magnet has a net moment or is an antiferromagnet in 82 of 96, made strong magnets' net moments 14% too large on average, and gave moments to 13 of 22 that have no magnetic order."}, "notes": ["The moments are spins alone, and a site's is that within a sphere whose radius is about 0.4 of its atom's shortest bond.", "r²SCAN can give a metal moments that are too large, or that the real one lacks, and can choose the wrong order."], "caution": "Some of these results are doubtful; see the notes after them.", "structure": {"cell": {"a": 6.263, "c": 3.618}, "sites": [["Ti", "3f", 0.4211, 0, 0], ["Co", "3g", 0.7522, 0, 0.5], ["Ge", "1a", 0, 0, 0], ["Ge", "2d", "1/3", "2/3", 0.5]], "relaxed_in": "r²SCAN", "starting_structure": "a calculated one from the Materials Project"}, "values": {"magnetic_order": "antiferromagnetic", "kind_of_order_is_decided_in_this_method": true, "net_moment_μB_per_formula_unit": 0.0, "site_moments_μB": {"Co": [1.17, -1.17]}, "list_of_orders": [{"order": "the ground state's order (spins opposed in all of the Co–Co pairs at 3.68 Å and none at 4.13 Å)", "energy_meV_per_magnetic_atom": -73}, {"order": "spins opposed in all of the Co–Co pairs at 3.68 Å and 2/3 at 4.13 Å", "energy_meV_per_magnetic_atom": -66}, {"order": "spins opposed in none of the Co–Co pairs at 3.68 Å and 2/3 at 4.13 Å", "energy_meV_per_magnetic_atom": -10.3}, {"order": "parallel spins (0.7 μB on Co)", "energy_meV_per_magnetic_atom": 0}]}, "ground_state": {"method": "r²SCAN", "program": "dft", "energy_above_hull_meV_per_atom": 0}, "notes_on_the_results": {"notes": ["By their coarse meshes of k-points, the list's energies can be several meV off.", "Spins are parallel out to 2.69 Å, and opposed in all of the Co–Co pairs at 3.62 Å and in none at 4.16 Å. The spins form alternating (001) layers, 3.6 Å apart.", "This is the lowest state found from ten collinear starts. The list's distances and energies, per Co, are from rougher runs with fewer k-points, on the structure relaxed from parallel spins. With the two compared states relaxed and with the full k-points, this state lies 81 meV per Co below parallel spins. The list leaves out the state without moments, which lies at +45."]}}